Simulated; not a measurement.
{"formula": "Cu6Zn3As4S12", "space_group": "R3", "property": "point defect", "of": {"defect": "Mg on Cu's site", "site": ["Cu", "9b", 0.037, 0.592, 0]}, "method": {"name": "HSE06 supercell at one k-point, with the atoms held where r²SCAN left them after a search in PBEsol, and corrected for its size", "program": "VASP 6.6.1, with our DFT code for the band gap and the permittivities, and pydefect 0.10.1 for the correction", "known_error": "Twenty donors' levels were 0.13 eV from measured ones on average, but the eight deeper than 0.1 eV were 0.3 off and the worst 1.2."}, "notes": ["VASP then ran HSE06 on six of the defect's structures and on the perfect cell, with the atoms held. Those are the states that were stable in r²SCAN or might become so, and the hybrid hasn't tested any other charge. The valence-band top is the perfect cell's highest level, moved by r²SCAN's step from its k-point to the true top, and the gap of 1.6 eV is HSE06's by our DFT code.", "The remaining notes are on the crystal's structure and ground state.", "r²SCAN puts Cu's and Ag's filled d levels too high, so such a compound's gap is typically 0.6 to 1.1 eV too narrow, and can close."], "caution": "Some of these results are doubtful; see the notes after them.", "values": {"host_band_gap_eV": 1.64, "stable_charges": null, "transition_levels": [{"charges": "+1/-1", "above_valence_band_eV": 1.04, "below_conduction_band_eV": 0.6}, {"charges": "-1/-3", "above_valence_band_eV": null, "below_conduction_band_eV": null}]}, "structure": {"cell": {"a": 13.43, "c": 9.141}, "sites": [["Cu", "9b", 0.037, 0.592, 0], ["Cu", "9b", 0.0526, 0.1674, 0.6776], ["Zn", "9b", 0.1067, 0.3584, 0.9963], ["As", "3a", 0, 0, 0.3121], ["As", "9b", 0.1629, 0.1168, 0.9969], ["S", "9b", 0.0311, 0.5977, 0.7501], ["S", "9b", 0.0453, 0.1694, 0.4274], ["S", "9b", 0.1052, 0.3551, 0.7393], ["S", "9b", 0.1921, 0.1317, 0.7541]], "relaxed_in": "r²SCAN", "starting_structure": "a calculated one from the Materials Cloud three-dimensional crystals database, as copied in the data set Massive Atomic Diversity"}, "ground_state": {"method": "r²SCAN", "program": "our DFT code", "energy_above_hull_meV_per_atom": 32, "magnetic_order": "none"}, "notes_on_the_results": {"notes": ["Charges from +1 to −3 were calculated, in a supercell of 50 atoms whose images lie 9.9 Å apart. There, at one mean-value k-point, away from Γ, VASP relaxed 20 defect structures with PBEsol, and then, with r²SCAN, the best at each charge that the defect held. A relaxation stops, often at its first step in the second functional, once it is predicted to gain under 4 meV more in the first or 8 meV in the second, and that gain is counted. One that runs out of steps may have up to 50 meV left. The size correction (after Kumagai and Oba) uses a static permittivity of 12.1 to 12.3 by axis. Of two sites it is on the one that is lowest at a charge of +1, by 0.02 eV in PBEsol. Its other charges were started only there, and on another site its levels may differ.", "The study in r²SCAN has these doubts. At a charge of −3, but for the move of the conduction-band bottom to HSE06's, electrons are bound hardly more deeply than in the perfect crystal, if at all, and may lie on the host. So that charge isn't counted. Whether a charge more negative than −1 is stable isn't known, since that turns on an energy that this method can't give. The hybrid ran only on its structures, so a level beside a charge of −3 isn't settled here either.", "As the Fermi level rises through the gap, the defect's charge seems to go from +1 to −1, then −3. (+1/−1) lies 1.04 eV above the valence-band top and 0.60 eV below the conduction-band bottom. It takes more than one electron at once (negative U), and there the charge 0 lies 0.11 eV higher. (−1/−3) isn't settled, and came out 1.57 eV above the valence-band top and 0.06 eV below the conduction-band bottom. It takes more than one electron at once (negative U), and there the charge −2 lies 0.12 eV higher.", "Counting from the valence-band top, the study from r²SCAN's energies, in the same gap, has (+1/−1) at 1.01 eV; (−1/−3) at 1.51 eV. Not all of that study's levels are settled.", "At a charge of +1, it has 4 S at 2.39 to 2.43 Å, where Cu had 4 S at 2.29 Å. At a charge of −1, it has 4 S at 2.32 to 2.46 Å, where Cu had 4 S at 2.29 Å. At a charge of −3, it has 4 S at 2.31 to 2.44 Å, where Cu had 4 S at 2.29 Å.", "That near the conduction-band bottom, and at so high a charge, (−1/−3) may not lie in the gap at all, given the error of the correction for the cell's size.", "This Mg has its usual valence at a charge of +1, so at −1 and −3 the last electrons may be trapped on the host's atoms beside it, or lie in its own 3s shell. Only the nearest neighbours are listed, so longer bonds may be left out."]}, "run_times": {"this_property": ["Our DFT code, r²SCAN single point (25 atoms, 3×3×3 k-mesh): 21 s on 4 vCPUs (AMD EPYC).", "Our DFT code, HSE06 single point with band energies (25 atoms, 28 k-points, bands at 2 k-points): 4.5 min on 16 vCPUs (AMD EPYC).", "Our DFT code, r²SCAN single point with band energies (25 atoms, 54 k-points, bands at 4 k-points): 17 s on 16 vCPUs (AMD EPYC).", "Our DFT code, r²SCAN DFPT Γ-point phonons, permittivity and Born charges with their ground state (25 atoms, 4×4×4 k-mesh, further k-points of its own for the field's response): 6.5 min on 16 vCPUs (AMD EPYC).", "pydefect, finite-size charge corrections, 28 runs: 2 to 3 s each on 4 vCPUs (AMD EPYC), summing to 65 s.", "Its runs, timed or not, include those on the perfect crystal, and the semilocal search for the defect's structures."]}}